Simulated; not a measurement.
{"subject": "Diffusion of one Ni adatom on Al(111)", "series": ["Adatoms on Al(111), in which the adatom changes", "Ni adatoms on metals' close-packed faces, in which the substrate's metal changes"], "substrate": "The cell has Al₆₄ and one adatom, in 11.28 × 11.28 Å at 60°, and is 22.4 Å high. It was cut from the fcc crystal (a = 3.990 Å in r²SCAN+rVV10), with close-packed rows along x, and its lowest 32 atoms are held. The clean slab was relaxed in each semilocal method, also from one random shake, which found nothing lower by over 0.02 eV. No other reconstruction was tried, whatever the real face does.", "method": {"r²SCAN+rVV10": "Plane-wave PAW in the DFT code, with a cutoff of 510 eV (the middle of a smooth one), 3 × 3 k-points centred on Γ, Gaussian smearing of 0.15 eV extrapolated to zero, and a dipole correction. Sites and saddles were run without spin, unless a test of each found a lower magnetic state. Each site and saddle is converged to 0.03 eV/Å on DFT's own forces, and each saddle's DFT curvature along its path is negative or nearly zero, unless a doubt says otherwise. Forces had an SCF tolerance of 1e-6 eV an atom, which is looser than the default. Each energy had the default, and the program's search for lower electronic states.", "PBEsol": "Converged in the same way at its own lattice constant (+0.6%), with a cutoff of 420 eV. Its points began at r²SCAN+rVV10's, and it had no search of its own for other sites or paths.", "RPBE": "Converged in the same way at its own lattice constant (+1.9%), with a cutoff of 420 eV. Its points began at r²SCAN+rVV10's, and it had no search of its own for other sites or paths.", "search": "The learned potential PET-OMat-S v1.0.0 and then PET-OMAD-S v1.0.0, corrected to this case's 19 r²SCAN+rVV10 points, proposed the structures. From 6 unlike places it found 3 sites and traced 4 paths between sites, and 6 exchanges with one surface atom, of which DFT followed the lowest if it came within about 0.6 eV of the hops. Every energy here is DFT's, but which sites a saddle joins, and the stability of each point in other directions, rest on that corrected potential.", "left_out": "The energies have no zero-point or thermal part, and no spin–orbit coupling. The cell is neutral, and the surface has no defects but those named."}, "known_errors": ["Against 87 measured barriers on flat faces, mostly of metals, r²SCAN+rVV10's median error is 26% (0.08 eV), more often too high than too low, which misses our mark of 20%. Between cases that share an adatom or a substrate and differ by over 0.1 eV, it has the right order in 169 of 186 pairs, with a mean error of 47% of the mean difference. The measurements have errors too, and those of different laboratories sometimes differ severalfold. On the 67 that all three have, the median errors are 25% in r²SCAN+rVV10, 26% in PBEsol and 19% in RPBE.", "Against 26 measured adsorption energies of metal atoms, nearly all on metals, r²SCAN+rVV10's median error is 26% (0.53 eV; always guessing the measured median gives 15%), and it binds too strongly in 21. That misses our mark of 10%.", "A harder search from other starts, begun on another potential, was made for 24 random cases of this sort. It changed none of 31 barriers by over 0.03 eV, and 2 more had a value in only one of the searches. Rearranged structures are only met by chance, and it met one over 0.1 eV below the usual search's lowest in 1 of those cases. In one its lowest site was 1.6 eV (20%) higher.", "In 15 random cases on flat metals, two more layers with a finer k-mesh and more vacuum changed barriers by a mean of 0.01 eV (2% of their mean size) and at most 0.03 eV, and adsorption energies by a mean of 0.04 eV (1% or less of their mean size) and at most 0.14 eV. In 1 case the larger cell gave no barrier. In one more the two cells' lowest sites were unlike structures, 2.8 eV apart.", "In 11 random cases on flat metals, a wider cell changed barriers by a mean of 0.01 eV (3% of their mean size) and at most 0.07 eV, and adsorption energies by a mean of 0.04 eV (1% of their mean size) and at most 0.11 eV. In one more the two cells' lowest sites were unlike structures, 1.1 eV apart."], "meanings": "An adsorption energy is from the clean slab and the free atom, and is negative where the atom binds. A barrier for hopping is the highest saddle on the lowest route that was found from the adatom's lowest site to a copy of it, less that site's energy. A structure counts as rearranged, and not as a site, if an atom of the slab has left its place, or if the adatom lies over 2 Å below where it would touch the slab from above (by covalent radii). In an exchange the adatom takes a surface atom's place, and that atom becomes the adatom. Its barrier also counts from the lowest site.", "energies_eV": {"barrier for hopping, in the easiest direction": {"r²SCAN+rVV10": 0.063, "PBEsol": 0.1, "RPBE": 0.066}, "barrier for exchange with a surface atom": {"r²SCAN+rVV10": 0.347, "PBEsol": 0.199, "RPBE": 0.255}, "adsorption energy": {"r²SCAN+rVV10": -3.861, "PBEsol": -4.683, "RPBE": -3.658}, "energy after an exchange, from the adatom's lowest site": {"r²SCAN+rVV10": -1.169}}, "agreement_between_methods": ["The barrier for hopping spans 0.037 eV among these 3 methods, or 48% of their mean size.", "The adsorption energy spans 1.025 eV among these 3 methods, or 25% of their mean size.", "Of the easiest hop and exchange, the easiest hop is lower in r²SCAN+rVV10, PBEsol and RPBE.", "They agree on the sign of each energy that more than one of them gives."], "rates_per_second": {"about": "At 25, 100, 250 and 400 °C, for crossing one copy of that saddle from the site that its barrier counts from, by transition-state theory with no tunnelling or recrossing. Every method takes r²SCAN+rVV10's prefactors, which treat the adatom alone, on a held slab, as a quantum harmonic oscillator. The prefactors haven't been checked against measurements, and an error of 0.1 eV in a barrier changes a rate 49-fold at 25 °C and 5.6-fold at 400 °C.", "hopping, in the easiest direction": {"prefactor": "3.0e12, 3.0e12, 3.0e12, 3.0e12 (from vibrations of 2.7, 6.1 and 6.1 THz at the site, and 5.3 and 6.2 THz across the saddle)", "note": "The barrier is under 3 kT from 25 °C in r²SCAN+rVV10 and RPBE, and from 250 °C in PBEsol. The motion is then no longer by separate hops, and the rate is only a scale.", "r²SCAN+rVV10": "2.6e11, 4.3e11, 7.4e11, 1.0e12", "PBEsol": "6.2e10, 1.3e11, 3.3e11, 5.4e11", "RPBE": "2.3e11, 3.9e11, 7.0e11, 9.6e11", "fastest_over_slowest": "4.2, 3.2, 2.3, 1.9"}, "exchange with a surface atom": {"prefactor": "3.0e12, 3.0e12, 3.0e12, 3.0e12 (assumed to be that for hopping in the easiest direction, so these rates may be tenfold off or more)", "r²SCAN+rVV10": "4.1e6, 6.2e7, 1.4e9, 7.6e9", "PBEsol": "1.3e9, 6.2e9, 3.6e10, 9.7e10", "RPBE": "1.5e8, 1.1e9, 1.1e10, 3.7e10", "fastest_over_slowest": "3.2e2, 1.0e2, 27, 13"}}, "routes_in_r²SCAN+rVV10": {"barrier for hopping, in the easiest direction": "Routes of this height span the whole plane. On the corrected potential one of them has 4 moves, of 0.7, 0.7, 0.9 and 0.9 Å, and advances by (1.4, 2.4) Å.", "barrier for exchange with a surface atom": "On the corrected potential the Al atom that is pushed out ends 2.1 Å from where the adatom was."}, "sites_and_saddles_in_r²SCAN+rVV10": {"lowest site": {"place": "a bridge", "nearest_neighbours_A": "2 Al at 2.22, 1 Al at 2.48, 1 Al at 2.55", "height_over_the_clean_slab's_outermost_atom_A": 1.37, "most_displaced_atom_of_the_slab": "Al, by 0.33 Å", "adatom's_Hirshfeld_moment_muB": 0.0, "change_in_the_work_function_eV": 0.0, "atoms_around_the_adatom_A": "Ni 0.00 0.00 0.00; Al 1.68 0.07 -1.45; Al -1.68 0.07 -1.45; Al 0.00 -2.20 -1.16; Al 0.00 2.29 -1.12; Al 0.00 -0.74 -3.65; Al 2.89 -2.42 -1.37; Al -2.90 -2.42 -1.37; Al -2.88 2.55 -1.37; Al 2.88 2.55 -1.37"}, "saddle of the hop": {"energy_over_the_lowest_site_eV": 0.063, "place": "0.3 Å from an fcc hollow (above no atom of the second layer)", "nearest_neighbours_A": "2 Al at 2.24, 1 Al at 2.35", "height_over_the_clean_slab's_outermost_atom_A": 1.48, "most_displaced_atom_of_the_slab": "Al, by 0.17 Å", "adatom's_Hirshfeld_moment_muB": 0.0, "change_in_the_work_function_eV": -0.05, "adatom's_rough_share_of_the_motion_along_the_path": 0.57, "atoms_around_the_adatom_A": "Ni 0.00 0.00 0.00; Al 1.58 -0.49 -1.52; Al -1.58 -0.49 -1.52; Al 0.00 1.94 -1.32; Al 0.00 -2.79 -1.36; Al 2.86 2.00 -1.48; Al -2.86 2.00 -1.48; Al 0.00 -1.28 -3.77; Al 1.41 1.17 -3.77; Al -1.41 1.17 -3.77"}, "saddle of the exchange": {"energy_over_the_lowest_site_eV": 0.347, "nearest_neighbours_A": "1 Al at 2.15, 1 Al at 2.21, 1 Al at 2.22, 1 Al at 2.47", "height_over_the_clean_slab's_outermost_atom_A": 0.71, "most_displaced_atom_of_the_slab": "Al, by 0.91 Å, with its neighbours 1 Ni at 2.15, 1 Al at 2.47, 1 Al at 2.48 Å", "adatom's_Hirshfeld_moment_muB": 0.0, "change_in_the_work_function_eV": 0.1, "adatom's_rough_share_of_the_motion_along_the_path": 0.08, "atoms_around_the_adatom_A": "Ni 0.00 0.00 0.00; Al -0.03 -2.14 -0.22; Al 1.63 1.39 -0.56; Al -1.65 1.38 -0.55; Al -0.01 0.16 -2.46; Al 2.51 -1.24 -0.59; Al -2.56 -1.24 -0.60; Al -0.01 3.68 -0.72; Al 1.37 -2.21 -2.99; Al -1.40 -2.21 -2.98; Al 2.76 0.25 -3.00; Al -2.79 0.25 -3.00"}, "end of the exchange": {"energy_over_the_lowest_site_eV": -1.169, "nearest_neighbours_A": "1 Al at 2.33, 2 Al at 2.36, 2 Al at 2.37, 1 Al at 2.61, 2 Al at 2.64", "height_over_the_clean_slab's_outermost_atom_A": -0.53, "most_displaced_atom_of_the_slab": "Al, by 1.45 Å, with its neighbours 1 Ni at 2.33, 2 Al at 2.61 Å", "place": "in the place of the atom that it pushed out", "adatom's_Hirshfeld_moment_muB": 0.0, "change_in_the_work_function_eV": 0.01, "atoms_around_the_adatom_A": "Ni 0.00 0.00 0.00; Al 1.34 -0.77 1.74; Al -2.28 -0.34 0.52; Al -0.85 2.14 0.52; Al -0.82 -1.20 -1.87; Al 0.63 1.31 -1.87; Al 1.92 -1.11 -1.36; Al -0.53 -2.53 0.51; Al 1.93 1.73 0.51; Al -2.18 1.26 -1.78; Al 2.27 -2.98 0.71; Al 3.72 -0.47 0.71; Al 0.68 -3.61 -1.77; Al 3.47 1.22 -1.77; Al -0.78 0.45 -4.07"}, "other site 1": {"energy_over_the_lowest_site_eV": 0.029, "place": "an hcp hollow (above an atom of the second layer)", "nearest_neighbours_A": "3 Al at 2.26", "height_over_the_clean_slab's_outermost_atom_A": 1.45, "most_displaced_atom_of_the_slab": "Al, by 0.12 Å", "adatom's_Hirshfeld_moment_muB": 0.0, "change_in_the_work_function_eV": -0.04, "atoms_around_the_adatom_A": "Ni 0.00 0.00 0.00; Al 1.51 0.87 -1.43; Al -1.51 0.87 -1.44; Al 0.00 -1.74 -1.43; Al 0.00 3.27 -1.41; Al -2.83 -1.64 -1.41; Al 2.84 -1.64 -1.41; Al 0.00 0.00 -3.74"}, "other site 2": {"energy_over_the_lowest_site_eV": 0.046, "place": "an fcc hollow (above no atom of the second layer)", "nearest_neighbours_A": "3 Al at 2.27", "height_over_the_clean_slab's_outermost_atom_A": 1.52, "most_displaced_atom_of_the_slab": "Al, by 0.10 Å", "adatom's_Hirshfeld_moment_muB": 0.0, "change_in_the_work_function_eV": -0.08, "atoms_around_the_adatom_A": "Ni 0.00 0.00 0.00; Al 0.00 1.72 -1.48; Al -1.49 -0.86 -1.48; Al 1.49 -0.86 -1.48; Al -2.83 1.63 -1.50; Al 2.83 1.63 -1.50; Al 0.00 -3.27 -1.50; Al -1.41 0.81 -3.80; Al 1.41 0.81 -3.80; Al 0.00 -1.63 -3.80"}}, "clean_surface": {"work_function_eV": {"r²SCAN+rVV10": 4.14, "PBEsol": 4.09, "RPBE": 3.94}}, "free_atom": {"moment_muB": {"r²SCAN+rVV10": 2.0, "PBEsol": 2.0, "RPBE": 2.0}}, "run_times": ["r²SCAN+rVV10 relaxation of a bulk metal in the DFT code (1 atoms): 7 s on 8 vCPUs (AMD EPYC).", "r²SCAN+rVV10 relaxation of a clean slab (64 atoms): 74 s on 16 vCPUs (AMD EPYC).", "search for sites and paths on the learned potential PET-OMat-S v1.0.0 (65 atoms): 155 s on 8 vCPUs (Intel Xeon).", "r²SCAN+rVV10 single points that steer the search in the DFT code, 5 runs (65 atoms): 70 to 136 s each on 16 vCPUs (AMD EPYC, AMD EPYC 9755, Intel Xeon).", "search for sites and paths on the learned potential PET-OMAD-S v1.0.0, corrected to the DFT points so far, 4 runs (65 atoms): 192 to 288 s each on 8 vCPUs (AMD EPYC, Intel Xeon).", "r²SCAN+rVV10 points that settle a minimum, and its search for lower states, in the DFT code, 4 runs (65 atoms): 143 to 206 s each on 16 vCPUs (AMD EPYC, Intel Xeon, Intel Xeon 6975P-C).", "r²SCAN+rVV10 points that settle a saddle, and its search for lower states, in the DFT code, 3 runs (65 atoms): 165 to 343 s each on 16 vCPUs (AMD EPYC, Intel Xeon).", "r²SCAN+rVV10 single point of a clean slab, with the search for lower states, in the DFT code (64 atoms): 131 s on 16 vCPUs (AMD EPYC).", "r²SCAN+rVV10 states of a free atom in the DFT code (1 atoms): 150 s on 8 vCPUs (AMD EPYC).", "r²SCAN+rVV10 single points for the adatom's vibrations in the DFT code, 2 runs (65 atoms): 79 to 162 s each on 16 vCPUs (AMD EPYC, Intel Xeon 6975P-C).", "PBEsol relaxation of a bulk metal in the DFT code (1 atoms): 5 s on 8 vCPUs (AMD EPYC).", "PBEsol relaxation of a clean slab, 2 runs (64 atoms): 7 to 40 s each on 16 vCPUs (AMD EPYC).", "PBEsol single point of a clean slab, with the search for lower states, in the DFT code (64 atoms): 60 s on 16 vCPUs (AMD EPYC).", "PBEsol states of a free atom in the DFT code (1 atoms): 58 s on 8 vCPUs (AMD EPYC).", "PBEsol points that settle a minimum, and its search for lower states, in the DFT code, 3 runs (65 atoms): 55 to 103 s each on 16 vCPUs (AMD EPYC, Intel Xeon).", "PBEsol points that settle a saddle, and its search for lower states, in the DFT code, 3 runs (65 atoms): 101 to 122 s each on 16 vCPUs (Intel Xeon, Intel Xeon 6975P-C).", "RPBE relaxation of a bulk metal in the DFT code (1 atoms): 6 s on 8 vCPUs (AMD EPYC).", "RPBE relaxation of a clean slab, 2 runs (64 atoms): 7 to 44 s each on 16 vCPUs (AMD EPYC).", "RPBE single point of a clean slab, with the search for lower states, in the DFT code (64 atoms): 57 s on 16 vCPUs (AMD EPYC).", "RPBE states of a free atom in the DFT code (1 atoms): 18 s on 8 vCPUs (AMD EPYC).", "RPBE points that settle a minimum, and its search for lower states, in the DFT code, 3 runs (65 atoms): 60 to 175 s each on 16 vCPUs (AMD EPYC, Intel Xeon).", "RPBE points that settle a saddle, and its search for lower states, in the DFT code, 3 runs (65 atoms): 81 to 87 s each on 16 vCPUs (AMD EPYC, Intel Xeon)."]}